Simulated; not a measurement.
{"formula": "Al2HfO5", "space_group": "Cmcm", "property": "point defect", "of": {"defect": "O vacancy", "site": ["O", "8f", 0, 0.3102, 0.5618]}, "method": {"name": "HSE06 supercell at one k-point, with the atoms held where r²SCAN left them after a search in PBEsol, and corrected for its size", "program": "VASP 6.6.1, with our DFT code for the band gap and the permittivities, and pydefect 0.10.1 for the correction", "known_error": "Seven anion vacancies' levels were 0.5 eV from measured ones on average."}, "notes": ["VASP then ran HSE06 on three of the defect's structures and on the perfect cell, with the atoms held. Those are the states that were stable in r²SCAN or might become so, and the hybrid hasn't tested any other charge. The valence-band top is the perfect cell's highest level, moved by r²SCAN's step from its k-point to the true top, and the gap of 6.8 eV is HSE06's by our DFT code. These values leave out spin–orbit coupling, which hardly changes the ground state's gap.", "The remaining notes are on the crystal's structure and ground state.", "The gap in r²SCAN is typically 20 to 30% too narrow, by our tests."], "caution": "Some of these results are doubtful; see the notes after them.", "structure": {"cell": {"a": 3.634, "b": 9.515, "c": 10.216}, "sites": [["Al", "8f", 0, 0.1368, 0.0474], ["Hf", "4c", 0, 0.8119, 0.25], ["O", "4c", 0, 0.2224, 0.25], ["O", "8f", 0, 0.0403, 0.6127], ["O", "8f", 0, 0.3102, 0.5618]], "relaxed_in": "r²SCAN", "starting_structure": "a calculated one from the Materials Project"}, "values": {"host_band_gap_eV": 6.82, "stable_charges": [2, 0], "further_charges_may_be_stable": true, "transition_levels": [{"charges": "+2/0", "above_valence_band_eV": 5.14, "below_conduction_band_eV": 1.68}]}, "ground_state": {"method": "r²SCAN", "program": "our DFT code", "energy_above_hull_meV_per_atom": 96, "magnetic_order": "none"}, "notes_on_the_results": {"notes": ["Charges from +2 to 0 were calculated, in a supercell of 80 atoms whose images lie 9.5 Å apart. There, at one mean-value k-point, away from Γ, VASP relaxed eight defect structures with PBEsol, and then, with r²SCAN, the best at each charge that the defect held. A relaxation stops, often at its first step in the second functional, once it is predicted to gain under 4 meV more in the first or 8 meV in the second, and that gain is counted. One that runs out of steps may have up to 50 meV left. The size correction (after Kumagai and Oba) uses a static permittivity of 8 to over 200 by axis. Of three sites it is on the one that is lowest at a charge of +2, by 0.92 and 2.55 eV in PBEsol. Its other charges were started only there, and on another site its levels may differ.", "As the Fermi level rises through the gap, the defect's charge goes from +2 to 0. (+2/0) lies 5.14 eV above the valence-band top and 1.68 eV below the conduction-band bottom. It takes more than one electron at once (negative U), and there the charge +1 lies 0.21 eV higher. No negative state was found to be stable in the gap.", "Counting from the valence-band top, the study from r²SCAN's energies, in the same gap, has (+2/0) at 5.11 eV.", "At a charge of +2, its 3 nearest Al (at first 1.89 to 1.99 Å away) move about 0.25 Å outwards, and its nearest Hf (at first 2.25 Å away) moves about 0.1 Å outwards. At a charge of 0, its 3 nearest Al (at first 1.89 to 1.99 Å away) move by under 0.05 Å on average, and its nearest Hf (at first 2.25 Å away) moves by under 0.05 Å on average.", "No run was made at a negative charge, since the search stops where PBEsol shows no level of the defect's own for more electrons, so such a state isn't ruled out.", "HSE06 often makes so wide a gap too narrow, by a few tenths of an eV or, in the widest, by over 2 eV, so levels may lie further from one edge or both than is given, and one just inside the true gap may be missed."]}, "run_times": {"this_property": ["Our DFT code, r²SCAN single point (16 atoms, 80 k-points): 10 s on 4 vCPUs (Intel Xeon 6975P-C).", "Our DFT code, HSE06 single point with band energies (16 atoms, 30 k-points, bands at 5 k-points): 49 s on 16 vCPUs (AMD EPYC).", "Our DFT code, r²SCAN single point with band energies (16 atoms, 108 k-points, bands at 4 k-points): 13 s on 4 vCPUs (AMD EPYC).", "Our DFT code, r²SCAN DFPT Γ-point phonons, permittivity and Born charges with their ground state (16 atoms, 80 k-points, further k-points of its own for the field's response): 32 s on 16 vCPUs (AMD EPYC).", "pydefect, finite-size charge corrections, 10 runs: 3 to 6 s each on 4 vCPUs, summing to 43 s.", "Its runs, timed or not, include those on the perfect crystal, and the semilocal search for the defect's structures."]}}